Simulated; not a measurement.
{"formula": "GaSbO4", "space_group": "Cmmm", "property": "spin–orbit splittings at the band edges", "method": {"name": "r²SCAN with spin–orbit coupling", "program": "dft", "known_error": "In our tests on 11 semiconductors with no atom heavier than tellurium, r²SCAN's split-off energies were typically 5% under the measured ones (in Carrier and Wei, arXiv:cond-mat/0403409), while its gaps are usually too narrow, and its spin splittings have had only one test against measurement (Sakano et al., arXiv:1205.3005)."}, "notes": ["The bands, and so the gap, were made self-consistent with spin–orbit coupling, with no atom moved.", "The crystal has an inversion, which with time reversal keeps every level twofold, so no band's spins are split.", "The remaining notes are on the crystal's structure and ground state.", "The gap in r²SCAN is typically 20 to 30% too narrow, by our tests."], "structure": {"cell": {"a": 6.38, "b": 6.614, "c": 3.063}, "sites": [["Ga", "2a", 0, 0, 0], ["Sb", "2c", 0.5, 0, 0.5], ["O", "4h", 0.1935, 0, 0.5], ["O", "4i", 0, 0.3052, 0]], "relaxed_in": "r²SCAN", "starting_structure": "a calculated one from the Materials Project"}, "values": {"r²SCAN_gap_without_the_coupling_eV": 1.93, "r²SCAN_gap_with_the_coupling_eV": 1.94, "valence_top_at": "Γ", "conduction_bottom_at": "Γ", "valence_spin_splitting_meV": 0, "valence_spin_splitting_coefficient_α_eV_Å": 0, "conduction_spin_splitting_meV": 0, "conduction_spin_splitting_coefficient_α_eV_Å": 0}, "ground_state": {"method": "r²SCAN", "program": "dft", "energy_above_hull_meV_per_atom": 0, "magnetic_order": "none"}, "notes_on_the_results": {"notes": ["Without the coupling, neither edge is a threefold level that lies clear of the other bands, so no split-off energy is given."]}, "run_times": {"this_property": ["r²SCAN+SOC single point with band energies (6 atoms, 128 k-points, with a search for the band edges over many further k-points): 6 s on 16 vCPUs (AMD EPYC)."]}}